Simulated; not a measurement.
{"formula": "TaNbC", "space_group": "C2/m", "property": "surface energy and work function", "of": {"face": "(2 0 -1)", "termination": "Nb, with C at 0.20 Å beneath it as cut"}, "method": {"name": "r²SCAN on a slab", "program": "dft", "known_error": "In our r²SCAN tests, work functions were 0.2 eV too low on average and up to 0.7 (37 faces of 16 crystals), and five elements' mean surface energies within 21% of measurement; compounds' are untested."}, "notes": ["The surface stress is rough: in our test on one face of a metal, it went from 0.8 to 1.9 N/m with the mesh and the thickness.", "The cut breaks 22.7 Ta–Nb (3.12 Å), 11.3 Nb–C (2.20 Å), 11.3 Nb–Nb (3.08 Å) and 5.7 Ta–Ta (3.05 Å) bonds per nm², for the two new faces together.", "The slab is bare and stoichiometric. A learned potential (PET-OMat) chose its cut and starting positions, from which r²SCAN relaxed it. A reconstruction may have been missed, and no other thickness was tried.", "The values leave out spin–orbit coupling."], "structure": {"cell": {"a": 11.3, "b": 3.121, "c": 5.409, "beta": 118.59}, "sites": [["Ta", "4i", 0.1239, 0, 0.4574], ["Nb", "4i", 0.3758, 0, 0.0427], ["C", "4i", 0.2507, 0, 0.2532]], "relaxed_in": "r²SCAN", "starting_structure": "a calculated one from the Alexandria database", "slab": {"atoms": 18, "thickness_A": 14.2, "surface_cell": {"a": 3.12, "b": 5.86, "gamma": 74.6}}}, "values": {"surface_energy_J_per_m2": 2.58, "work_function_eV": 4.38, "tensile_surface_stress_averaged_over_directions_N_per_m": 2.8, "outer_atoms_move_out_from_slab_middle_A": {"Nb": -0.13}}, "ground_state": {"method": "r²SCAN", "program": "dft", "energy_above_hull_meV_per_atom": 4, "magnetic_order": "none"}, "run_times": {"this_property": ["The learned potential PET-OMat, first guess at the structure, which DFT may not use (6 atoms): 7 s on 4 vCPUs (Intel Xeon).", "The learned potential PET-OMat, screening and relaxations of candidate slabs, 3 runs (at most 112 atoms): from 28 s (1 face) to 2.8 min (15 faces) on 16 vCPUs (AMD EPYC), summing to 3.9 min.", "r²SCAN relaxation in a fixed cell, 3 runs (18 atoms, 84 k-points, cell with vacuum): from 14 s (4 steps) to 37 s (6 steps) on 16 vCPUs (AMD EPYC), summing to 70 s.", "r²SCAN single point, 6 runs: from 18 s (6 atoms, 2,520 k-points) to 39 s (18 atoms, 180 k-points, cell with vacuum) on 16 vCPUs (AMD EPYC), summing to 2.4 min.", "Together these used 2.0 vCPU-hours.", "These runs were for 3 cuts of its faces together."]}}